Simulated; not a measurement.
{"formula": "Ni5SiB", "space_group": "P4/mmm", "property": "relaxed structure and formation energy", "method": {"name": "r²SCAN", "program": "dft", "known_error": "On alloys and other crystals with few anions or none in our tests, it missed measured formation enthalpies by 0.05 eV per atom and volumes by 1.5% on average. Its competing phases and elements may have used any of our builds. Put on one zero, their energies agreed within 0.13 meV per atom in nine of ten, but about one magnetic run in fifty ended in another state."}, "notes": ["A learned potential took the relaxation's first steps, and DFT finished it. No distortion of lower symmetry was looked for, except any that an order of spins or orbitals brings, so the crystal may be unstable against one.", "The hull is built from a list of measured and predicted phases of these elements, in the same method. Most of those were relaxed by a learned potential and then loosely by DFT, which in a few left the potential's cell as it was.", "In our tests the cohesive energies of 22 transition metals missed by 0.4 eV per atom on average, and a compound carries its elements' errors in proportion.", "The states at the Fermi level are averaged over about 0.1 eV.", "A label such as Ni1 counts that element's sites, in the structure's order.", "The formation energy is relative to ferromagnetic fcc Ni, diamond Si and α-rhombohedral B.", "Our list of phases has no other structure of this formula, so none was compared."], "caution": "Some of these results are doubtful; see the notes after them.", "values": {"formation_energy_eV_per_atom": -0.344, "energy_above_hull_meV_per_atom": 30, "cohesive_energy_eV_per_atom": 5.22, "band_gap_eV": 0.0, "states_at_fermi_level_per_eV_per_atom": 0.69, "unenhanced_sommerfeld_coefficient_mJ_per_K2_per_mol_of_atoms": 1.62, "density_g_per_cm3": 7.95, "volume_Å3_per_atom": 9.92, "magnetic_order": "ferromagnetic", "kind_of_order_is_decided_in_this_method": false, "net_moment_μB_per_formula_unit": 0.41, "dimensions_of_bonding": 3, "is_polar": false, "nearest_neighbours_Å": {"Ni–B": 2.09, "Ni–Si": 2.43}, "neighbours": {"Ni1": "4 Si at 2.43 Å and 8 Ni at 2.45 Å [cuboctahedron]", "Ni2": "2 B at 2.09 Å (110° apart), 7 Ni (1 at 2.40, 4 at 2.43 and 2 at 2.45 Å) and 2 Si at 2.45 Å", "Si": "12 Ni (4 at 2.43 and 8 at 2.45 Å) [cuboctahedron]", "B": "8 Ni at 2.09 Å [BNi₈ cube]"}, "shortest_distances_of_other_pairs_Å": {"Si–Si": 3.43}, "lowest_mixture_of_other_formulas": [{"formula": "Ni6Si2B", "space_group": "P-62m", "share_of_atoms": 0.429, "formation_energy_eV_per_atom": -0.465, "structure_is_from": "the Materials Project"}, {"formula": "Ni3B", "space_group": "Pnma", "share_of_atoms": 0.381, "formation_energy_eV_per_atom": -0.241, "structure_is_from": "the Materials Project"}, {"formula": "Ni3Si", "space_group": "Pm-3m", "share_of_atoms": 0.191, "formation_energy_eV_per_atom": -0.437, "structure_is_from": "the Materials Project"}], "energy_above_that_mixture_meV_per_atom": 30}, "structure": {"cell": {"a": 3.43, "c": 5.902}, "sites": [["Ni", "1a", 0, 0, 0], ["Ni", "4i", 0, 0.5, 0.2968], ["Si", "1c", 0.5, 0.5, 0], ["B", "1b", 0, 0, 0.5]], "relaxed_in": "r²SCAN", "before_relaxation": {"source": "a calculated one from the Alexandria database", "space_group": "P4/mmm", "cell": {"a": 3.466, "c": 5.96}, "sites": [["Ni", "1a", 0, 0, 0], ["Ni", "4i", 0, 0.5, 0.2981], ["Si", "1c", 0.5, 0.5, 0], ["B", "1b", 0, 0, 0.5]]}}, "notes_on_the_results": {"notes": ["The relaxed crystal is itself among the listed phases, one from Alexandria.", "The magnetic order is undecided, since the lowest states are too close to rank with confidence. DFT often gives a metal weak moments that the real one lacks, so this one's may not be real."]}, "run_times": {"relaxation_and_ground_state": ["The learned potential PET-OMat, first guess at the structure, which DFT may not use (7 atoms): 8 s on 4 vCPUs (AMD EPYC).", "r²SCAN single point, 12 runs: from 4 s (7 atoms, 128 k-points, spin-polarised) to 31 s (14 atoms, 256 k-points, spin-polarised, light settings) on 4 vCPUs, summing to 2.0 min.", "r²SCAN relaxation, 2 runs (7 atoms, 4 steps): 10 s (512 k-points, spin-polarised) and 53 s (1,176 k-points) on 4 vCPUs.", "r²SCAN single point with band energies (7 atoms, 1,176 k-points, bands at 288 k-points, spin-polarised): 36 s on 4 vCPUs (Intel Xeon Platinum 8259CL).", "Together these used 15 vCPU-minutes."]}}